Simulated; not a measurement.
{"formula": "FePO4·2H2O", "space_group": "P2_1/c", "property": "relaxed structure and formation energy", "method": {"name": "r²SCAN+U (U = 2.5 eV on Fe)", "program": "dft", "known_error": "On oxides and halides with a U in our tests, it missed measured formation enthalpies by 0.03 eV per atom and volumes by 1% on average. Its competing phases and elements may have used one too. Put on one zero, their energies agreed within 0.13 meV per atom in nine of ten, but about one magnetic run in fifty ended in another state."}, "notes": ["The hull is built from a list of measured and predicted phases of these elements, in the same method. Most of those were relaxed by a learned potential and then loosely by DFT, which in a few left the potential's cell as it was.", "The energies of the metals with a U, and of O₂, F₂ and Cl₂, each have a shift that is fitted to measured formation enthalpies.", "The formation energy leaves out zero-point energy, which matters with so much hydrogen.", "A label such as H1 counts that element's sites, in the structure's order.", "The formation energy is relative to Fe's fitted energy, H₂ molecules, black P (measured enthalpies usually start from red P or else from white P, which lies higher) and O₂'s fitted energy.", "In our tests on oxides, the gap in r²SCAN with a U missed measured ones by 0.5 eV on average, and was about as often too wide as too narrow.", "r²SCAN+U can choose the wrong magnetic order, or give one to a crystal that really has none."], "caution": "Some of these results are doubtful; see the notes after them.", "values": {"formation_energy_eV_per_atom": -1.667, "energy_above_hull_meV_per_atom": 0, "band_gap_eV": 2.94, "gap_is_direct": true, "least_direct_gap_eV": 2.94, "density_g_per_cm3": 2.73, "volume_Å3_per_atom": 9.48, "magnetic_order": "antiferromagnetic", "kind_of_order_is_decided_in_this_method": true, "net_moment_μB_per_formula_unit": 0.0, "dimensions_of_bonding": 3, "is_polar": false, "nearest_neighbours_Å": {"H–O": 0.98, "P–O": 1.54, "Fe–O": 1.97}, "neighbours": {"Fe": "6 O at 1.97 to 2.05 Å [FeO₆ octahedron, angles 83 to 97°]", "H1 and H4": "1 O at 0.98 to 0.99 Å, facing 1 O at 1.60 to 1.71 Å (O–H···O 162 to 164°)", "H2 and H3": "1 O at 0.98 Å, facing 1 O at 1.76 to 1.86 Å (O–H···O 152 to 160°)", "P": "4 O at 1.54 Å", "O1, O2, O4 and O6": "1 P at 1.54 Å and 1 Fe at 1.97 to 2.02 Å (P–O–Fe 138 to 144°)", "O3 and O5": "2 H at 0.98 to 0.99 Å (106 to 107° apart) and 1 Fe at 2.04 to 2.05 Å"}, "lowest_mixture_of_other_formulas": [{"formula": "FePO4·H2O", "space_group": "C2/c", "share_of_atoms": 0.75, "formation_energy_eV_per_atom": -1.853, "structure_is_from": "the Materials Project"}, {"formula": "H2O", "space_group": "Cmc2_1", "share_of_atoms": 0.25, "formation_energy_eV_per_atom": -1.094, "structure_is_from": "the Materials Project"}], "energy_above_that_mixture_meV_per_atom": -3}, "measured": ["The calculation began from the structure of COD 4318788 (Song et al., Inorganic Chemistry, 2002, doi:10.1021/ic025688q).", "Measured: density 2.74 g/cm³ (phosphosiderite).", "Measured: density 2.76 g/cm³ (phosphosiderite).", "Measured on FePO4(H2O)2 (strengite, Pbca): formation enthalpy -1889 kJ/mol (298.15 K).", "Measured on FePO4(H2O)2 (strengite, Pbca): formation enthalpy -1888.2 kJ/mol (298 K).", "Measured on FePO4(H2O)2 (phase not stated): formation enthalpy -451.3 kcal/mol (298 K).", "Measured: volume 9.51 Å³/atom (diffraction).", "Measured: volume 9.36 Å³/atom (295 K, diffraction)."], "structure": {"cell": {"a": 5.26, "b": 10.019, "c": 9.917, "beta": 119.45}, "sites": [["Fe", "4e", 0.1245, 0.1749, 0.2097], ["H", "4e", 0.0898, 0.0372, 0.7471], ["H", "4e", 0.3483, 0.1567, 0.519], ["H", "4e", 0.3618, 0.5582, 0.2958], ["H", "4e", 0.4072, 0.6846, 0.0239], ["P", "4e", 0.2625, 0.6432, 0.673], ["O", "4e", 0.0591, 0.6721, 0.7402], ["O", "4e", 0.1438, 0.7081, 0.5124], ["O", "4e", 0.1488, 0.5575, 0.2506], ["O", "4e", 0.2869, 0.0093, 0.1632], ["O", "4e", 0.4036, 0.1398, 0.4399], ["O", "4e", 0.4342, 0.2038, 0.7181]], "relaxed_in": "r²SCAN+U (U = 2.5 eV on Fe)", "before_relaxation": {"source": "a measured one from the Crystallography Open Database", "space_group": "P2_1/c", "cell": {"a": 5.307, "b": 9.755, "c": 10.157, "beta": 121.34}, "sites": [["Fe", "4e", 0.1001, 0.1739, 0.1916], ["H", "4e", 0.144, 0.022, 0.777], ["H", "4e", 0.275, 0.17, 0.474], ["H", "4e", 0.381, 0.552, 0.347], ["H", "4e", 0.487, 0.637, 0.026], ["P", "4e", 0.2709, 0.6491, 0.6839], ["O", "4e", 0.0979, 0.6779, 0.7638], ["O", "4e", 0.1212, 0.7186, 0.5268], ["O", "4e", 0.2108, 0.5489, 0.3184], ["O", "4e", 0.2864, 0.0068, 0.17], ["O", "4e", 0.3375, 0.1345, 0.426], ["O", "4e", 0.4167, 0.2063, 0.7169]]}}, "notes_on_the_results": {"notes": ["DFT reaches this structure both by itself and after a learned potential has taken the relaxation's first steps. No distortion of lower symmetry was looked for, except any that an order of spins or orbitals brings, so the crystal may be unstable against one.", "The crystal's relaxation moved far from the starting structure.", "Through its 6 O, Fe shares corners with 4 P. Through its 4 O, P shares corners with 4 Fe.", "Another structure of this formula, one from the Materials Project in space group Pbca, lies 1 meV per atom below the crystal, which counts as a tie, and its volume is about 4% smaller.", "Occupations of the d shells' natural orbitals, out of 1 for each spin, with U = 2.5 eV on Fe: Fe, majority 1.00 × 3, 0.99 × 2 and minority 0.22, 0.21, 0.09, 0.08 × 2.", "The band gap is direct, at the zone-boundary point k = (0, 0.5, 0). The conduction bands are as low at the zone-boundary point k = (0, 0, 0.5), to within 0.01 eV. Here k is in the reciprocal axes of the conventional cell."]}, "run_times": {"relaxation_and_ground_state": ["The learned potential PET-OMat, first guess at the structure, which DFT may not use (48 atoms): 26 s on 4 vCPUs (AMD EPYC).", "r²SCAN+U single point, 21 runs: from 9 s (48 atoms, 24 k-points, light settings) to 35 s (48 atoms, 84 k-points, spin-polarised) on 16 vCPUs (AMD EPYC), summing to 7.0 min.", "r²SCAN+U relaxation, 2 runs (48 atoms, spin-polarised): 35 s (24 k-points, 7 steps) and 46 s (16 k-points, 12 steps) on 16 vCPUs (AMD EPYC).", "r²SCAN+U single point with band energies, 2 runs (48 atoms, 84 k-points, spin-polarised): 51 s (bands at 46 k-points) and 95 s (bands at 95 k-points) on 16 vCPUs (AMD EPYC).", "Together these used 2.9 vCPU-hours."]}}